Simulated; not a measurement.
{"formula": "CsV2TeO8", "space_group": "P-3", "property": "plasma frequency and Fermi velocity", "method": {"name": "r²SCAN", "program": "The DFT code and BoltzTraP2 26.3.1", "known_error": "In our tests on 28 metals, its plasma frequencies missed the measured ones by 13% in the median and were mostly too high, most of all in the magnets Fe and FeSn, at 1.7 and 2.6 times the measured."}, "notes": ["BoltzTraP2 interpolated the bands from 512 irreducible k-points. The sums over the Fermi surface are at 300 K, without spin–orbit coupling. The plasma frequency is Drude's, unscreened. All electrons are taken to have one mean free path λ, which isn't calculated. Correlations that make electrons heavier are left out."], "caution": "Some of these results are doubtful; see the notes after them.", "structure": {"cell": {"a": 5.341, "c": 8.516}, "sites": [["Cs", "1a", 0, 0, 0], ["V", "2d", "1/3", "2/3", 0.2995], ["Te", "1b", 0, 0, 0.5], ["O", "2d", "1/3", "2/3", 0.1102], ["O", "6g", 0.0559, 0.326, 0.3636]], "relaxed_in": "r²SCAN", "starting_structure": "a calculated one from the Alexandria database"}, "values": {"plasma_frequency_eV": 1.08, "rms_fermi_velocity_1e5_m_per_s": 1.52, "resistivity_times_mean_free_path_1e-16_ohm_m2": 66.4, "lowest_plasma_frequency_eV": 0.05, "highest_plasma_frequency_eV": 1.32, "resistivity_times_mean_free_path_along_best_axis_1e-16_ohm_m2": 44.3, "resistivity_times_mean_free_path_along_worst_axis_1e-16_ohm_m2": null}, "ground_state": {"method": "r²SCAN", "program": "dft", "energy_above_hull_meV_per_atom": 63, "magnetic_order": "none"}, "notes_on_the_results": {"notes": ["The plasma frequency is 1.32 eV in the ab plane and 0.05 along c, with a root mean square of 1.08. On their own k-mesh, these sums have 0.33 states per eV and atom at the Fermi level.", "The resistivity times λ is 44.3 × 10⁻¹⁶ Ω m² in the ab plane and 30000 along c, with a harmonic mean of 66.4. A product of over 999 isn't given as a value, since it is only rough, and the k-mesh's noise can make it far too low.", "A plasma frequency under 0.2 eV may be mostly the k-mesh's noise.", "The remaining notes are on the crystal's structure and ground state.", "The ground state's Fermi level lies about 0.2 eV above a gap of about 2.4 eV, with 1 electron between them for every 12 atoms, and about 0.6 eV below a gap of about 0.6 eV, with 1 hole between them for every 12 atoms."]}, "run_times": {"this_property": ["r²SCAN single point with band energies, 5 runs (12 atoms, 288 k-points): from 6 s (bands at 68 k-points) to 22 s (bands at 320 k-points) on 16 vCPUs (Intel Xeon), summing to 67 s.", "BoltzTraP2, band interpolation and Boltzmann transport, 3 runs (12 atoms, 1 band): from 1 s (68 irreducible k-points) to 2 s (512 irreducible k-points) on 4 vCPUs (AMD EPYC), summing to 4 s.", "Together these used 18 vCPU-minutes."]}}